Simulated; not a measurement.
{"formula": "CuCo2O4", "space_group": "I4_1/amd", "property": "magnetic ground state among collinear orders", "method": {"name": "r²SCAN+U (U = 2.3 eV on Co)", "program": "dft", "known_error": "On oxides and halides with a U in our tests, it told rightly whether a magnet has a net moment or is an antiferromagnet in 158 of 184, missed measured ordered moments by 0.3 μB on average, and gave an order to 10 of 11 that really have none. Its competing phases and elements may have used any of our builds. Put on one zero, their energies agreed within 0.13 meV per atom in nine of ten, but about one magnetic run in fifty ended in another state."}, "notes": ["The moments are spins alone, and a site's is that within a sphere whose radius is about 0.4 of its atom's shortest bond.", "r²SCAN binds monovalent Cu in oxides too weakly against divalent Cu and the metal, by about 0.1 eV for each Cu atom in our test against measurement. So it makes Cu₂O unstable against CuO and Cu, though the real one is stable."], "caution": "Some of these results are doubtful; see the notes after them.", "structure": {"origin_choice": 2, "cell": {"a": 5.861, "c": 7.481}, "sites": [["Cu", "4a", 0, 0.75, 0.125], ["Co", "8d", 0, 0, 0.5], ["O", "16h", 0, 0.0402, 0.2475]], "relaxed_in": "r²SCAN+U (U = 2.3 eV on Co)", "starting_structure": "a calculated one from the Open Quantum Materials Database"}, "values": {"magnetic_order": "ferromagnetic", "kind_of_order_is_decided_in_this_method": false, "net_moment_μB_per_formula_unit": 1.0, "magnetisation_T": 0.18, "site_moments_μB": {"Cu": 0.63, "Co": 0.03, "O": 0.07}, "list_of_orders_from_another_structure_or_filling": [{"order": "spins opposed in half of the Co–Co pairs at 2.79 Å, half of the Co–Cu pairs at 3.16 Å and all of the Cu–Cu pairs at 3.48 Å (2.8 μB on Co)", "energy_meV_per_magnetic_atom": -16.0}, {"order": "spins opposed in half of the Co–Co pairs at 2.79 Å, half of the Co–Cu pairs at 3.16 Å and half of the Cu–Cu pairs at 3.48 Å (2.8 μB on Co)", "energy_meV_per_magnetic_atom": -15.6}, {"order": "parallel spins on Co with Cu opposed (2.7 μB on Co)", "energy_meV_per_magnetic_atom": 0}, {"order": "spins opposed in all of the Co–Co pairs at 2.79 Å, half of the Co–Cu pairs at 3.16 Å and all of the Cu–Cu pairs at 3.48 Å (0.4 μB on Cu and 2.8 μB on Co)", "energy_meV_per_magnetic_atom": 152}]}, "ground_state": {"method": "r²SCAN+U", "program": "dft", "energy_above_hull_meV_per_atom": 21}, "notes_on_the_results": {"notes": ["Opposed spins lay about as low or lower in the rougher runs, and that order may not have been relaxed in the structure by which parallel spins then gained, so the kind of order isn't decided.", "By their coarse meshes of k-points, the list's energies can be several meV off.", "The runs in the list of orders had another structure, spin state or filling of the orbitals than the ground state, so their energies don't measure the coupling of its spins.", "The crystal's relaxation began in space group Fd-3m with 14 atoms in the primitive cell, and didn't keep that symmetry.", "One compound that might be among its lowest competing phases, Cu₅Co₁₉O₃₂ (structure by analogy, space group R3m, with 56 atoms in its primitive cell), went uncalculated, so the energy above the hull may be too low.", "This is the lowest state found from 26 collinear starts. The list's distances and energies, per Cu, are from rougher runs with fewer k-points, on one structure close to the final one. With the full k-points, and relaxed only where that promised a gain, the best other state, which has no moments, lies 239 meV per Cu higher. The list leaves out further states, from +148 up.", "The starting structure's symmetry leaves electrons in a partly filled degenerate level, so strains that split it were tried too, and led to this state.", "Parallel spins gain 119 meV per Cu on leaving the crystal's symmetry, under which the electrons share a degenerate level's orbitals equally. That comes from filling some of those orbitals rather than others, together with the distortion, and mostly from the filling if the atoms hardly move.", "The crystal has moments on Cu, which has no U, and in our tests on such compounds so narrow a gap in r²SCAN+U was typically a seventh of HSE06's."]}}